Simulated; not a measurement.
{"formula": "Cr2GaC", "space_group": "P6_3/mmc", "property": "relaxed structure and ground state", "method": {"name": "r²SCAN+D4", "program": "dft", "in_general": "The crystal is relaxed with density functional theory in a plane-wave PAW code, using r²SCAN+D4, with spin. That is r²SCAN, a meta-GGA functional, with the D4 correction for dispersion forces. DFT starts from a learned potential's guess (PET-MAD or PET-OMat) where that lies near the starting structure, and from the starting structure too where the guess goes far. A few collinear magnetic orders are tried wherever a moment survives, and the relaxation keeps the starting symmetry unless such an order lowers it. All this is at 0 K, for perfectly ordered crystals, without zero-point energy, spin–orbit coupling or a Hubbard U. D4 adds an attraction between pairs of atoms, whose strength goes by their elements, their numbers of neighbours and their estimated charges, and a term for triples. For many elements the pairs' strength can change abruptly with the number of neighbours, which put steps of up to 40 meV per atom in the energies of their measured crystals as we scaled the cells. Such steps turned up with Be, Na, Mg, K, Ca, Cr, Mn, Fe, Co, Ni, Rb, Sr, Tc, Ru, Pd, In, Sn, Cs, Ba, Eu, Re, Os, Tl and Pb, though seldom with some of them. Smaller ones, of up to about 7 meV per atom, also turned up with some of the other elements, most often Mo and W.", "caveats": ["In our tests, without D4, r²SCAN made most magnetic metals' net moments too large, a few by over half. A weak moment can be several times too large, and even a large one may not be real.", "r²SCAN puts the magnetic metals Cr, Fe and Co too low in energy beside many of their compounds, so one that has been made can seem unstable, most of all where that element is among its competing phases. In our tests, the formation energies of CoSb, Co₂P, Zr₂Co, HfCo₂, FeGe, FeSi and Cr₃Si lay about 0.1 to 0.2 eV per atom above measured ones, but those of Pt's alloys with Cr or Fe (CrPt₃, FePt, FePt₃ and Fe₃Pt) lay about as far below."]}, "notes": ["r²SCAN puts the magnetic metals Cr, Fe and Co too low in energy beside many of their compounds, so one that has been made can seem unstable, most of all where that element is among its competing phases. In our tests, the formation energies of CoSb, Co₂P, Zr₂Co, HfCo₂, FeGe, FeSi and Cr₃Si lay about 0.1 to 0.2 eV per atom above measured ones, but those of Pt's alloys with Cr or Fe (CrPt₃, FePt, FePt₃ and Fe₃Pt) lay about as far below.", "In our tests, without D4, r²SCAN made most magnetic metals' net moments too large, a few by over half. A weak moment can be several times too large, and even a large one may not be real.", "The dispersion term of r²SCAN+D4 can change abruptly with an atom's number of neighbours. As we scaled measured crystals' cells, this put steps of up to 41 meV per atom in the energies of some with Cr. We didn't check this crystal or its elements' references for such a step. One could make its cell and energy wrong."], "structure": {"cell": {"a": 2.953, "c": 12.424}, "sites": [["Cr", "4f", "1/3", "2/3", 0.5836], ["Ga", "2c", "1/3", "2/3", 0.25], ["C", "2a", 0, 0, 0]], "relaxed_in": "r²SCAN+D4", "starting_structure": "a calculated one from the Materials Project", "before_relaxation": {"space_group": "P6_3/mmc", "cell": {"a": 2.843, "c": 12.421}, "sites": [["Cr", "4f", "1/3", "2/3", 0.5855], ["Ga", "2c", "1/3", "2/3", 0.25], ["C", "2a", 0, 0, 0]]}}, "values": {"volume_Å3_per_atom": 11.73, "density_g_per_cm3": 6.58, "formation_energy_eV_per_atom": -0.121, "band_gap_eV": 0.0, "magnetic_order": "antiferromagnetic", "net_spin_moment_μB_per_formula_unit": 0.0, "largest_atomic_spin_moment_μB": 1.81}, "notes_on_the_results": {"notes": ["Relaxed Cr₂GaC: space group P6_3/mmc, 8 atoms in the primitive cell, 11.73 Å³ per atom, 6.58 g/cm³", "Neighbours: Cr has 3 C at 2.00 Å, 3 Ga at 2.68 Å and 9 Cr (3 at 2.69 and 6 at 2.95 Å). Ga has 6 Cr at 2.68 Å and 6 Ga at 2.95 Å [anticuboctahedron]. C has 6 Cr at 2.00 Å [CCr₆ octahedron, angles 85 to 95°].", "Formation energy: −0.121 eV per atom, from antiferromagnetic bcc Cr (space group Im-3m), α-Ga (space group Cmce) and graphite (space group P6_3/mmc).", "Magnetism: antiferromagnetic, with no net moment. Spins are opposed in all of the Cr–Cr pairs at 2.69 Å and in none at 2.95 Å. The spins form (001) layers 2.1 to 4.1 Å apart, two up and two down. The moments within atomic spheres, whose radii are about 0.4 of each atom's shortest bond and so grow with it, are Cr ±1.81, Ga ±0.09 μB.", "This is the lowest state found from 15 collinear starts. On the structure relaxed from parallel spins, rougher runs with fewer k-points give the states these energies in meV per Cr, by the share of Cr–Cr pairs that are opposed: this order (all at 2.64 Å and none at 4.13 Å), −83; 2/3 at 2.64 Å and none at 4.13 Å (1.3 μB on Cr), −57; 1/3 at 2.64 Å and none at 4.13 Å (1.1 μB on Cr), −9.9; parallel (1.2 μB on Cr), 0. With each relaxed and with the full k-points, this state lies 97 meV per Cr below parallel spins. The list leaves out further states, from +28 up.", "Band gap (r²SCAN+D4): none, so it is a metal. The density of states at the Fermi level, averaged over about 0.1 eV, is 0.37 per eV per atom."]}, "run_times": {"this_calculation": ["r²SCAN+D4 single point, 13 runs (8 atoms): from 6 s (432 k-points, light settings) to 36 s (1,156 k-points, spin-polarised) on 4 vCPUs, summing to 2.9 min.", "r²SCAN+D4 single point, 7 runs (16 atoms, spin-polarised): from 8 s to 18 s (both of those: 216 k-points, light settings) on 16 vCPUs, summing to 78 s.", "r²SCAN+D4 relaxation, 7 runs (spin-polarised): from 8 s (8 atoms, 432 k-points, 7 steps) to 30 s (16 atoms, 180 k-points, 9 steps) on 16 vCPUs, summing to 1.9 min.", "r²SCAN+D4 single point (8 atoms, 432 k-points, spin-polarised, light settings): 3.2 min on 4 vCPUs (Intel Xeon).", "r²SCAN+D4 relaxation, with its SCF unconverged (8 atoms, 507 k-points, spin-polarised): 43 s on 16 vCPUs (AMD EPYC).", "r²SCAN+D4 relaxation (8 atoms, 507 k-points, spin-polarised, 2 steps): 95 s on 16 vCPUs (AMD EPYC).", "r²SCAN+D4 single point with band energies (8 atoms, 1,156 k-points, bands at 216 k-points, spin-polarised): 15 s on 16 vCPUs (AMD EPYC).", "Together these used 1.9 vCPU-hours."]}}